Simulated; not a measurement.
{"formula": "BaMgAu4In2", "space_group": "R-3m", "property": "Mössbauer parameters", "of": {"nucleus": "197Au"}, "method": {"name": "r²SCAN", "program": "dft", "known_error": "Those of linear gold(I) were 11 to 38% too small, and those of square-planar gold(III) up to 1.9 mm/s off, most of all where the measured one is near zero."}, "notes": ["Spin–orbit coupling is left out, which can move the gradients at and beside Au and In. In our tests it moved some heavy elements' by next to nothing, and Bi's in Bi₂Se₃ by over half.", "The line was fitted to shifts from −1.47 to +2.45 mm/s, so one outside that range may be further off."], "caution": "Some of these results are doubtful; see the notes after them.", "values": {"sites": {"Au1": {"isomer_shift_mm_per_s": null, "quadrupole_splitting_mm_per_s": 0.17, "Vzz_1e21_V_per_m2": 1.65, "asymmetry": 0, "Vzz_axis": "along c (towards a neighbouring In)"}, "Au2": {"isomer_shift_mm_per_s": null, "quadrupole_splitting_mm_per_s": 1.64, "Vzz_1e21_V_per_m2": 15.5, "asymmetry": 0, "Vzz_axis": "along c (towards a neighbouring Mg)"}}}, "structure": {"cell": {"a": 4.687, "c": 29.342}, "sites": [["Ba", "3a", 0, 0, 0], ["Mg", "3b", 0, 0, 0.5], ["Au", "6c", 0, 0, 0.1407], ["Au", "6c", 0, 0, 0.4043], ["In", "6c", 0, 0, 0.2393]], "relaxed_in": "r²SCAN", "starting_structure": "a calculated one from the Alexandria database"}, "ground_state": {"method": "r²SCAN", "program": "dft", "energy_above_hull_meV_per_atom": 61, "magnetic_order": "none"}, "notes_on_the_results": {"notes": ["The parameters are for atoms at rest. Velocities are for the γ ray of 77.3 keV. The splitting has the sign of eQVzz, for the ground level's tabulated quadrupole moment Q of +547 mb (Stone, IAEA, INDC(NDS)-0833, 2021). A site's number counts its element's sites in the structure's order.", "At Au1 the isomer shift comes out as +2.99 mm/s.", "At Au1, a coarser mesh of k-points changes the quadrupole splitting by 0.02 mm/s.", "At Au2 the isomer shift comes out as +5.69 mm/s.", "By Löwdin's projections in the DFT code, Au1's d orbitals hold 9.75 electrons, and dxy + dx²−y² − (dxz + dyz)/2 − dz² is +0.01, with z along the axis of Vzz; Au2's d orbitals hold 9.70 electrons, and dxy + dx²−y² − (dxz + dyz)/2 − dz² is −0.04, with z along the axis of Vzz. These counts move charge from anions to cations, so they compare only between sites with like neighbours, and to about 0.03 electron. A positive imbalance makes Vzz more positive, but uneven p orbitals, which aren't counted, often outweigh it.", "The isomer shift is against a source in Pt, from the density at the nucleus by a straight line that is fitted to the measured shifts of 12 sites. It misses those by nearly a fifth of their range, so the shift isn't given as a value."]}, "run_times": {"this_property": ["r²SCAN single point with electric field gradients (8 atoms, 2,700 k-points): 84 s on 4 vCPUs (Intel Xeon).", "r²SCAN single point with electric field gradients on a coarser k-mesh as a check (8 atoms, 1,323 k-points): 49 s on 4 vCPUs (Intel Xeon).", "r²SCAN single point (8 atoms, 578 k-points): 25 s on 4 vCPUs (AMD EPYC).", "Together these used 11 vCPU-minutes."]}}